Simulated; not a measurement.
{"formula": "Sr3Mg7Pd4", "space_group": "C2/m", "property": "Bader charges", "method": {"name": "r²SCAN, with Bader's analysis of the density", "program": "our DFT code", "known_error": "In our tests on over 100 crystals, our DFT code's and VASP's mean charges of an element differed by 0.01 e in the median, and by about 0.3 e at most, in perchlorates, where our DFT code's match a calculation with all the electrons."}, "notes": ["Sites are numbered by element in the order of the structure's list, and are given only where an element's atoms differ by 0.05 e or more.", "A Bader charge is not an oxidation state: in a salt it's usually smaller, and in an alloy it also counts how the atoms share the space.", "Our own script averages the atoms' charges, and gives any maximum of the density on a bond between two like atoms of a non-metal or metalloid to those atoms.", "Electrons between the atoms, as in an electride, count as an atom's unless the density has a maximum there."], "structure": {"cell": {"a": 16.8, "b": 4.471, "c": 10.656, "beta": 124.79}, "sites": [["Sr", "2a", 0, 0, 0], ["Sr", "4i", 0.3064, 0, 0.2939], ["Mg", "2c", 0, 0, 0.5], ["Mg", "4i", 0.1671, 0, 0.4254], ["Mg", "4i", 0.3159, 0, 0.9836], ["Mg", "4i", 0.4891, 0, 0.7121], ["Pd", "4i", 0.107, 0, 0.8194], ["Pd", "4i", 0.3329, 0, 0.7224]], "relaxed_in": "r²SCAN", "starting_structure": "a calculated one from the Alexandria database"}, "values": {"mean_charges_e": {"Sr": 1.29, "Mg": 1.14, "Pd": -2.96}, "charges_of_unlike_sites_e": {"Sr1": 1.37, "Sr2": 1.25, "Mg1": 0.71, "Mg2": 1.19, "Mg3": 1.28, "Mg4": 1.17, "Pd1": -3.1, "Pd2": -2.83}, "mean_basin_volumes_Å3": {"Sr": 20.5, "Mg": 11.5, "Pd": 46.6}}, "ground_state": {"method": "r²SCAN", "program": "our DFT code", "energy_above_hull_meV_per_atom": 33, "magnetic_order": "none"}, "run_times": {"this_property": ["Our DFT code, r²SCAN single point with Bader charges (14 atoms, 288 k-points): 23 s on 16 vCPUs (AMD EPYC)."]}}